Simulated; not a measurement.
{"formula": "NaAlMo2O8", "space_group": "P-3m1", "property": "effective masses", "method": {"name": "r²SCAN without spin–orbit coupling or phonons, as the bare bands' conductivity masses, averaged over each edge's carriers at 300 K", "program": "The DFT code and BoltzTraP2 26.3.1"}, "notes": ["A carrier's mass is the harmonic mean over directions.", "The distance to the next band is the least at one k-point, among the states within 0.1 eV of the edge.", "Values are capped at 50 mₑ. A heavier mass is only rough, and the interpolation's noise can make it far too light.", "Coordinates of k are in the reciprocal axes of the conventional cell.", "The remaining notes are on the crystal's structure and ground state.", "In a wide-gap oxide of Ti, V, Nb, Ta, Mo or W, the gap in r²SCAN is typically 0 to 15% below the measured edge of absorption, by our tests."], "caution": "Some of these results are doubtful; see the notes after them.", "structure": {"cell": {"a": 5.547, "c": 6.258}, "sites": [["Na", "1a", 0, 0, 0], ["Al", "1b", 0, 0, 0.5], ["Mo", "2d", "1/3", "2/3", 0.2324], ["O", "2d", "1/3", "2/3", 0.958], ["O", "6i", 0.1571, 0.8429, 0.3197]], "relaxed_in": "r²SCAN", "starting_structure": "a calculated one from the Alexandria database"}, "values": {"electron_mass_mₑ": 4.2, "electron_masses_by_direction_mₑ": {"in the ab plane": 3.6, "along c": 6.7}, "electron_density_of_states_mass_mₑ": 12, "effective_density_of_conduction_states_at_300_K_per_cm3": 1.1e+21, "conduction_bottom_at": "near k = (0, 0.3, 0.3)", "distance_to_the_next_conduction_band_eV": 0.0, "hole_mass_mₑ": 2.9, "hole_masses_by_direction_mₑ": {"in the ab plane": 1.9, "along c": "over 50"}, "hole_density_of_states_mass_mₑ": 4.7, "effective_density_of_valence_states_at_300_K_per_cm3": 2.5e+20, "valence_top_at": "Γ", "distance_to_the_next_valence_band_eV": 0.14}, "ground_state": {"method": "r²SCAN", "program": "dft", "energy_above_hull_meV_per_atom": 8, "magnetic_order": "none"}, "notes_on_the_results": {"notes": ["Holes, whose edge lies at Γ: 1.91 mₑ in the ab plane and 210 along c, with a harmonic mean of 2.86. Their density-of-states mass, with all bands and valleys, is 4.68 mₑ. At the edge's own wavevector, the next band lies 0.29 eV lower. Among the states within 0.1 eV of the edge, that vertical distance falls to about 0.14 eV.", "The remaining notes are on the crystal's structure and ground state.", "The crystal lies 8 meV per atom above another structure of this formula, a measured one (COD 2201756) in space group C2/c."], "on_the_method": {"known_error": "We have no test on bands as narrow as its electrons', whose masses depend strongly on the functional, and whose real carriers often hop as small polarons, while in our tests the holes' masses of nine semiconductors were 13% off HSE06's."}}, "run_times": {"this_property": ["r²SCAN single point with band energies, 3 runs (12 atoms, 4×4×4 k-mesh): from 5 s (bands at 1 k-point) to 19 s (bands at 55 k-points) on 4 vCPUs (Intel Xeon), summing to 34 s.", "r²SCAN single point with band energies, 3 runs (12 atoms, 4×4×4 k-mesh): from 10 s (bands at 275 k-points) to 12 s (bands at 320 k-points) on 16 vCPUs (Intel Xeon), summing to 33 s.", "BoltzTraP2, band interpolation and Boltzmann transport (12 atoms, 10 bands, 324 irreducible k-points): 9 s on 4 vCPUs (Intel Xeon).", "Together these used 12 vCPU-minutes."]}}